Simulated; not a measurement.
{"material": "amorphous SiO₂/largely crystalline HfO₂ with an oxide layer of 75% La and 25% Ac", "family": "dipole layers between amorphous silica and largely crystalline hafnia", "design": {"dopant": "Ac", "codopant": "La", "share": 75}, "added_cations_1e14_per_cm2": {"Ac": 1.81, "La": 5.44}, "method": "Learned potentials made this structure. NEP89 quenched the two films, and PET-MAD relaxed them, and then, with every mass set to 25 u, melted the middle of the stack at 5000 K, held it at 3200 K for 4.5 ps, cooled it to 1400 K in 9 ps and then to 100 K, and relaxed it. r²SCAN at 500 eV (PAW, Γ point, dipole correction) then relaxed it for up to 12 steps, towards 0.12 eV/Å. Atoms tagged 0 stayed where the potentials put them, and those tagged 2 moved as one body. The undoped stacks' and crystalline oxides' values were calculated beforehand in the DFT code, with the same PAW files. A threshold shift is the vacuum step of a blank, which is the same stack with a layer of HfO₂, less this stack's.", "check_against_measurements": "This method missed its check: for six elements, differences between mean shifts were 0.32 V off, where 0.25 was allowed and predicting no change gives 0.44. That supports a large change's direction, and not its size. The other quantities are unchecked. No measured shift was compared for Ac.", "limits": "There is no silicon channel, gate metal or fixed charge, and the layer was put at the interface by hand. The potentials have no explicit long-range electrostatics. PET-MAD's energies favour large dipoles more than r²SCAN's do, so it probably exaggerates differences between layers. The slab's free faces can set its gap. The melt's height is fixed by an assumed volume for each oxide, which the added thickness mostly repeats.", "note": "This is one small glass. Its step scatters from glass to glass by 0.6 to 1.2 V, depending on the layer, so only the mean of many is a prediction. A state's shares are as the DFT code divides it among the atoms, and another division would give other shares.", "zero_of_the_shifts": "The blank only adds HfO₂ to HfO₂, which should shift nothing, yet its vacuum step lies 0.26 ± 0.05 V from that of the stack with no layer, for an unknown cause. So the zero of these shifts is unsure by about that much, and those from the blank were mostly more negative than the measured ones.", "threshold_shift_of_all_cells_V": {"mean": -0.598, "standard_error": 0.068, "cells": 128, "mean_from_the_stack_with_no_layer": -0.333}, "r2SCAN": {"vacuum_step_hafnia_less_silica_eV": -1.325, "slab_gap_eV": 3.738, "highest_filled_state_shares": {"O": 0.91, "Si": 0.01, "Hf": 0.01, "La": 0.06, "Ac": 0.01}, "lowest_empty_state_shares": {"O": 0.3, "Si": 0.0, "Hf": 0.31, "La": 0.4, "Ac": 0.0}, "threshold_shift_V": -0.195, "largest_force_left_eV_per_angstrom": 0.1, "dopants": {"Ac": {"effective_coordination_number": 5.33, "oxygen_bond_angstrom": 2.556, "share_of_its_oxygens_on_Si": 0.45, "share_of_its_oxygens_on_Hf": 0.45}, "La": {"effective_coordination_number": 5.5, "oxygen_bond_angstrom": 2.44, "share_of_its_oxygens_on_Si": 0.37, "share_of_its_oxygens_on_Hf": 0.67}}, "Si_O_Si_bridges": 41, "oxygens_on_one_Si": 14, "O_O_bonds": 0}, "structure_from_the_learned_potentials": {"cell_angstrom": [10.5, 10.5, 30.0], "elements": "O Si O Si O O O Si O O Si Si O O Si Si O Si O Si O O O O O O Si O O Si Si O Si O O O O O O O O O Si O Si Si Si Si O O O O O O O O Si Si O O O O Si Si O O Si O O O O Si O O Hf O Hf O O O O O O O Hf Hf O Hf O O O O O O O O O O O Hf O Hf O O O Hf Hf O Hf O Hf O O O O Hf O O O O O Hf Hf Hf O Hf O Hf O O O O O Hf Hf O Hf Hf Hf O Hf O Hf O O O La O La O O La La O O Ac Ac O La O O La O O", "tags": "10011010111001110001011000111001110010000001100101111000100010110011111012112111111111122212211122222221211122212221212122211111222121122221112211111111111111111111", "positions_angstrom": [[6.034, 2.028, 12.319], [8.084, 5.656, 6.853], [2.458, 1.23, 8.049], [2.043, 1.368, 14.462], [4.043, 6.139, 10.167], [4.621, 7.228, 5.758], [2.171, 2.91, 10.196], [8.967, 0.831, 7.437], [6.133, 5.658, 11.633], [5.998, 8.195, 10.838], [2.149, 1.705, 11.322], [7.81, 8.662, 7.054], [7.625, 8.585, 8.687], [9.589, 4.813, 10.853], [4.527, 5.478, 11.559], [6.683, 9.302, 9.866], [8.011, 5.58, 8.481], [2.859, 3.557, 6.02], [8.404, 7.239, 6.526], [9.845, 5.284, 12.417], [5.014, 1.647, 7.496], [8.185, 6.922, 10.691], [9.95, 9.242, 11.163], [6.356, 9.006, 6.422], [0.539, 3.223, 8.217], [4.599, 8.04, 8.221], [4.915, 2.397, 11.194], [1.819, 1.959, 12.88], [5.772, 4.136, 14.578], [5.016, 5.669, 6.172], [3.93, 6.607, 8.648], [7.297, 10.438, 10.937], [1.225, 7.397, 9.446], [0.629, 1.051, 15.212], [9.648, 1.973, 6.488], [4.716, 5.544, 7.75], [4.357, 5.689, 16.249], [10.43, 6.488, 9.205], [6.643, 5.344, 6.088], [5.637, 10.237, 9.011], [2.336, 6.854, 8.405], [2.965, 3.714, 7.631], [6.07, 1.26, 8.643], [7.079, 5.586, 16.588], [6.93, 7.084, 11.702], [10.417, 3.417, 6.699], [4.815, 8.59, 6.692], [0.387, 8.136, 12.001], [9.85, 0.458, 8.732], [1.53, 7.368, 11.051], [8.103, 1.294, 13.252], [7.159, 7.575, 13.175], [3.753, 6.178, 12.767], [3.967, 4.629, 5.425], [7.546, 1.38, 7.995], [0.984, 8.976, 9.297], [6.916, 0.541, 12.445], [3.644, 0.997, 6.907], [3.87, 9.921, 6.477], [9.304, 4.615, 6.468], [4.319, 3.845, 11.574], [1.226, 3.705, 5.716], [9.015, 5.91, 9.754], [5.708, 4.787, 16.086], [8.76, 9.914, 6.649], [3.258, 1.998, 5.66], [0.117, 10.146, 9.943], [5.969, 10.057, 13.265], [5.756, 2.33, 9.82], [2.986, 2.512, 15.161], [1.121, 0.646, 10.712], [2.073, 2.758, 8.584], [5.426, 0.447, 19.453], [3.406, 8.981, 22.753], [6.999, 6.704, 20.459], [8.349, 0.123, 20.082], [1.654, 7.867, 23.039], [8.79, 7.726, 20.925], [1.628, 7.398, 20.843], [3.516, 7.415, 18.737], [5.71, 3.566, 17.157], [5.158, 7.635, 20.886], [2.93, 2.514, 18.615], [7.405, 2.417, 18.654], [6.927, 1.563, 20.358], [1.717, 8.641, 19.164], [8.513, 5.394, 19.887], [10.405, 10.454, 24.142], [8.654, 4.051, 24.568], [5.152, 4.051, 24.575], [1.211, 4.92, 19.657], [8.656, 1.245, 24.517], [1.657, 9.305, 24.565], [6.983, 8.208, 19.034], [1.236, 8.899, 13.115], [10.411, 7.491, 18.807], [10.404, 8.981, 22.752], [8.653, 9.303, 24.567], [5.154, 6.494, 24.518], [3.406, 5.201, 24.144], [10.402, 1.204, 22.557], [3.406, 10.45, 24.144], [1.651, 6.495, 24.51], [8.701, 2.5, 20.979], [1.65, 1.247, 24.514], [3.567, 7.612, 16.497], [10.342, 6.25, 20.393], [0.015, 1.916, 18.56], [6.905, 10.452, 24.144], [3.407, 3.731, 22.753], [8.653, 2.616, 23.042], [0.266, 9.894, 19.792], [6.9, 3.732, 22.754], [3.406, 1.204, 22.562], [5.155, 9.302, 24.571], [10.236, 1.256, 20.416], [6.899, 6.455, 22.562], [5.953, 5.304, 19.513], [6.902, 8.983, 22.752], [9.413, 4.182, 17.697], [10.404, 6.453, 22.557], [8.653, 7.867, 23.041], [6.903, 5.2, 24.146], [8.947, 9.003, 19.04], [1.263, 4.453, 16.45], [7.39, 3.243, 13.695], [2.988, 0.025, 14.529], [1.072, 3.57, 18.163], [1.657, 4.053, 24.567], [3.406, 6.454, 22.56], [5.158, 1.245, 24.52], [5.09, 2.527, 20.916], [8.656, 6.492, 24.511], [4.994, 8.991, 19.214], [3.44, 1.471, 20.252], [10.406, 3.729, 22.752], [5.154, 7.864, 23.043], [1.656, 2.615, 23.04], [10.405, 5.201, 24.141], [8.358, 3.264, 15.324], [7.47, 4.365, 18.301], [2.031, 8.924, 17.224], [5.154, 2.614, 23.044], [6.903, 1.206, 22.56], [4.884, 9.177, 17.277], [0.512, 4.724, 13.376], [3.593, 5.691, 20.287], [9.093, 9.711, 17.244], [3.768, 8.785, 13.061], [1.605, 2.117, 20.911], [4.685, 8.139, 14.942], [9.605, 5.362, 15.602], [0.545, 9.016, 15.405], [9.251, 7.582, 15.476], [6.809, 0.657, 15.993], [7.029, 8.694, 15.272], [4.694, 1.273, 16.57], [2.098, 7.085, 15.275], [2.628, 4.823, 14.46], [8.46, 4.81, 13.159], [3.745, 1.252, 11.29], [8.878, 1.506, 16.668], [9.982, 6.92, 12.566], [3.139, 9.981, 19.81]]}, "structure_after_r2SCAN": {"cell_angstrom": [10.5, 10.5, 30.0], "elements": "O Si O Si O O O Si O O Si Si O O Si Si O Si O Si O O O O O O Si O O Si Si O Si O O O O O O O O O Si O Si Si Si Si O O O O O O O O Si Si O O O O Si Si O O Si O O O O Si O O Hf O Hf O O O O O O O Hf Hf O Hf O O O O O O O O O O O Hf O Hf O O O Hf Hf O Hf O Hf O O O O Hf O O O O O Hf Hf Hf O Hf O Hf O O O O O Hf Hf O Hf Hf Hf O Hf O Hf O O O La O La O O La La O O Ac Ac O La O O La O O", "tags": "10011010111001110001011000111001110010000001100101111000100010110011111012112111111111122212211122222221211122212221212122211111222121122221112211111111111111111111", "positions_angstrom": [[6.061, 1.956, 12.321], [8.084, 5.656, 6.853], [2.458, 1.23, 8.049], [2.145, 1.245, 14.417], [4.05, 6.089, 10.147], [4.621, 7.228, 5.758], [2.188, 2.903, 10.193], [8.967, 0.831, 7.437], [6.198, 5.595, 11.524], [5.996, 8.162, 10.81], [2.185, 1.675, 11.298], [7.81, 8.662, 7.054], [7.625, 8.585, 8.687], [9.599, 4.762, 10.798], [4.592, 5.424, 11.512], [6.683, 9.288, 9.854], [8.011, 5.58, 8.481], [2.859, 3.557, 6.02], [8.404, 7.239, 6.526], [9.943, 5.222, 12.352], [5.014, 1.647, 7.496], [8.224, 6.932, 10.657], [9.976, 9.22, 11.172], [6.356, 9.006, 6.422], [0.539, 3.223, 8.217], [4.599, 8.04, 8.221], [4.953, 2.35, 11.2], [1.894, 1.899, 12.867], [5.891, 4.012, 14.515], [5.016, 5.669, 6.172], [3.93, 6.607, 8.648], [7.334, 10.4, 10.904], [1.225, 7.397, 9.433], [0.733, 0.917, 15.163], [9.648, 1.973, 6.488], [4.716, 5.544, 7.75], [4.522, 5.535, 16.203], [10.43, 6.488, 9.205], [6.643, 5.344, 6.088], [5.637, 10.237, 9.011], [2.336, 6.854, 8.405], [2.965, 3.714, 7.631], [6.07, 1.26, 8.643], [7.243, 5.429, 16.533], [6.957, 7.04, 11.646], [10.417, 3.417, 6.699], [4.815, 8.59, 6.692], [0.436, 8.102, 11.978], [9.85, 0.458, 8.732], [1.584, 7.359, 11.019], [8.2, 1.249, 13.142], [7.189, 7.487, 13.122], [3.862, 6.137, 12.732], [3.967, 4.629, 5.425], [7.546, 1.38, 7.995], [0.984, 8.976, 9.297], [6.973, 0.488, 12.42], [3.644, 0.997, 6.907], [3.87, 9.921, 6.477], [9.304, 4.615, 6.468], [4.351, 3.797, 11.584], [1.226, 3.705, 5.716], [9.028, 5.891, 9.741], [5.869, 4.632, 16.036], [8.76, 9.914, 6.649], [3.258, 1.998, 5.66], [0.114, 10.14, 9.947], [6.04, 9.996, 13.233], [5.794, 2.329, 9.825], [3.095, 2.373, 15.125], [1.128, 0.646, 10.692], [2.073, 2.758, 8.584], [5.657, 0.212, 19.366], [3.646, 8.715, 22.627], [7.231, 6.488, 20.333], [8.576, -0.093, 19.965], [1.894, 7.601, 22.913], [9.03, 7.491, 20.809], [1.853, 7.164, 20.741], [3.728, 7.206, 18.63], [5.887, 3.393, 17.077], [5.394, 7.406, 20.773], [3.169, 2.291, 18.505], [7.616, 2.21, 18.532], [7.164, 1.343, 20.221], [1.955, 8.44, 19.086], [8.741, 5.192, 19.742], [10.644, 10.188, 24.016], [8.893, 3.786, 24.442], [5.392, 3.785, 24.449], [1.464, 4.707, 19.524], [8.896, 0.98, 24.391], [1.896, 9.04, 24.439], [7.216, 7.994, 18.922], [1.295, 8.834, 13.097], [10.651, 7.279, 18.685], [10.643, 8.716, 22.626], [8.893, 9.038, 24.442], [5.394, 6.228, 24.392], [3.645, 4.935, 24.018], [10.641, 0.938, 22.431], [3.646, 10.185, 24.018], [1.891, 6.229, 24.384], [8.94, 2.275, 20.86], [1.89, 0.981, 24.388], [3.72, 7.438, 16.4], [10.582, 6.025, 20.253], [0.256, 1.682, 18.436], [7.144, 10.186, 24.018], [3.646, 3.466, 22.627], [8.892, 2.35, 22.916], [0.488, 9.67, 19.712], [7.14, 3.466, 22.628], [3.646, 0.939, 22.436], [5.394, 9.036, 24.445], [10.478, 1.04, 20.282], [7.139, 6.189, 22.436], [6.172, 5.067, 19.432], [7.142, 8.717, 22.626], [9.649, 3.956, 17.613], [10.644, 6.188, 22.431], [8.893, 7.601, 22.915], [7.142, 4.934, 24.02], [9.179, 8.795, 18.934], [1.465, 4.284, 16.349], [7.523, 3.165, 13.641], [3.084, -0.093, 14.456], [1.273, 3.364, 18.026], [1.897, 3.787, 24.441], [3.645, 6.189, 22.434], [5.397, 0.979, 24.394], [5.326, 2.302, 20.804], [8.895, 6.227, 24.386], [5.226, 8.77, 19.094], [3.684, 1.248, 20.124], [10.645, 3.464, 22.626], [5.394, 7.598, 22.917], [1.896, 2.35, 22.914], [10.645, 4.935, 24.015], [8.471, 3.154, 15.273], [7.686, 4.155, 18.184], [2.251, 8.789, 17.164], [5.393, 2.348, 22.918], [7.142, 0.94, 22.434], [5.117, 8.97, 17.174], [0.658, 4.654, 13.238], [3.83, 5.447, 20.139], [9.314, 9.521, 17.152], [3.886, 8.709, 12.979], [1.844, 1.89, 20.802], [4.77, 8.004, 14.839], [9.816, 5.22, 15.524], [0.696, 8.845, 15.398], [9.423, 7.4, 15.414], [7.03, 0.478, 15.909], [7.163, 8.545, 15.265], [4.863, 1.122, 16.468], [2.201, 6.885, 15.259], [2.797, 4.669, 14.36], [8.588, 4.738, 13.136], [3.776, 1.21, 11.228], [9.088, 1.331, 16.537], [10.046, 6.855, 12.494], [3.374, 9.757, 19.724]]}, "run_times": ["melt and quench of 2 cells with the learned potential PET-MAD, 64 runs (164 atoms): 1,995 to 6,386 s each on 4 vCPUs (AMD EPYC, Intel Xeon).", "r²SCAN relaxation, 128 runs (164 atoms): 280 to 3,078 s each on 16 vCPUs (AMD EPYC, Intel Xeon).", "HSE06 single point, 4 runs (164 atoms): 790 to 1,304 s each on 16 vCPUs (AMD EPYC, Intel Xeon)."]}